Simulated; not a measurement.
{"formula": "MgFe2(PO4)2", "space_group": "P1", "property": "refractive index and optical absorption", "method": {"name": "r²SCAN+U by independent particles, moved to HSE06's gap, without excitons, local fields, phonons or spin–orbit coupling", "program": "dft", "known_error": "We have no test on magnets, and in our tests on 54 other crystals with direct gaps over 1.2 eV, it missed the refractive index measured below the gap by 3% on average."}, "notes": ["In a magnet one shift for all transitions is crude, and those within an ion's own shell, which colour many such crystals, are missing.", "The onsets share the error of HSE06's gap. In our tests on 44 magnetic insulators of 3d metals, HSE06 missed the measured gap, mostly an edge of absorption, by 0.7 eV on average, and was usually too wide.", "The remaining notes are on the crystal's structure and ground state.", "In our tests on oxides, the gap in r²SCAN with a U missed measured ones by 0.5 eV on average, and was about as often too wide as too narrow.", "r²SCAN+U can choose the wrong magnetic order, or give one to a crystal that really has none."], "structure": {"cell": {"a": 4.986, "b": 5.132, "c": 6.54, "alpha": 74.91, "beta": 87.43, "gamma": 67.2}, "sites": [["Mg", "1a", 0, 0, 0], ["Fe", "1a", 0.2293, 0.2887, 0.3586], ["Fe", "1a", 0.6544, 0.7954, 0.747], ["P", "1a", 0.3198, 0.4079, 0.8433], ["P", "1a", 0.5993, 0.6791, 0.2756], ["O", "1a", 0.1148, 0.7362, 0.7689], ["O", "1a", 0.1995, 0.2625, 0.0402], ["O", "1a", 0.3011, 0.6762, 0.2246], ["O", "1a", 0.333, 0.2319, 0.6812], ["O", "1a", 0.5612, 0.8789, 0.4261], ["O", "1a", 0.6327, 0.3889, 0.8812], ["O", "1a", 0.7178, 0.8057, 0.0682], ["O", "1a", 0.8104, 0.3692, 0.3843]], "relaxed_in": "r²SCAN+U (U = 2.5 eV on Fe)", "starting_structure": "a calculated one from the Materials Project"}, "values": {"refractive_index_at_long_wavelengths": 1.7, "electronic_permittivity": 2.89, "refractive_index_at_589_nm": 1.72, "refractive_index_at_589_nm_by_polarisation": {"at 44° from a": 1.71, "at 25° from b": 1.72, "at 46° from a": 1.73}, "birefringence_at_long_wavelengths": 0.017, "birefringence_at_589_nm": 0.019, "abbe_number": 53, "onset_of_direct_absorption_at_1_per_μm_eV": 3.43, "onset_above_band_gap_eV": 0.04, "onset_of_direct_absorption_at_10_per_μm_eV": 6.39, "direct_absorption_at_589_nm_per_μm": 0, "efficiency_of_an_ideal_solar_cell_0.5_μm_thick_by_direct_absorption_percent": 0.3}, "ground_state": {"method": "r²SCAN+U", "program": "dft", "energy_above_hull_meV_per_atom": 37, "magnetic_order": "antiferromagnetic"}, "notes_on_the_results": {"notes": ["Every transition is moved up by 0.71 eV, which makes the least direct gap 3.39 eV, as in HSE06. That is also its band gap.", "The transition across r²SCAN+U's least direct gap is forbidden or nearly so: its Kane energy 2|p|²/m is under 0.01 eV. No transition at that point up to 3.0 eV higher has a mean Kane energy of 1 eV.", "Some polarisation reaches 1 per μm at 3.41 eV, and each has done so by 4.66 eV. But they don't all reach it at once until 5.59 eV."]}, "run_times": {"this_property": ["HSE06 single point with band energies (26 atoms, 30 k-points, bands at 6 k-points, spin-polarised): 2.0 min on 16 vCPUs (AMD EPYC).", "r²SCAN+U single point with independent-particle optics (26 atoms, 140 k-points, 189 bands, k·p interpolation between the k-points, spin-polarised): 3.6 min on 16 vCPUs (AMD EPYC).", "r²SCAN+U single point with independent-particle optics (26 atoms, 140 k-points, 1 k-point for the optics, 59 empty bands, spin-polarised): 3.8 min on 16 vCPUs (AMD EPYC).", "Together these used 2.5 vCPU-hours."]}}